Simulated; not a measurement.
{"formula": "Sr2MnHfSe5", "space_group": "Cmc2_1", "property": "phonon spectrum", "method": {"name": "harmonic phonons by finite displacements in r²SCAN+rVV10", "program": "The DFT code for the forces and phonopy 4.13 for the interpolation, with our own scripts for the force constants and sums", "known_error": "In our tests of r²SCAN on magnetic insulators, mostly with a U, the highest optical frequency at Γ, without any longitudinal shift, was typically 1% from the measured one and at worst 35% (17 crystals), and the entropy, which lacks the spins' part, up to 22% too low (4)."}, "notes": ["The force constants are from frozen waves at 8 distinct wavevectors, on a superlattice that is at least 8 Å across.", "Its magnetic state has less symmetry than its space group, as has any distortion that comes with it, which can split modes, and where it makes two kinds of one named point, the softer is listed.", "The LO–TO splitting is from Born charges and ε∞ found by perturbation theory with PBEsol+U, on the crystal as relaxed in PBEsol+U, with a U of 3.9 eV on Mn, so the longitudinal modes and the highest frequency are less sure than the rest.", "The optical frequencies at Γ are without the shift of the longitudinal modes.", "On a superlattice under 10 Å across the displacements may be off by 5% or more, since it has few of the long waves on which they rest.", "The sums over the modes are given whether or not the crystal survives to each temperature, and leave out anharmonicity, thermal expansion and the spins' part.", "An instability between the calculated wavevectors could be missed, as could a weak one to a uniform strain.", "The Debye temperature is that of a Debye spectrum with the same mean frequency, and can lie far from the usual one, which rests on the sound waves.", "The dispersion's lines are in the reciprocal axes of the conventional cell, and run from Γ up to the wave that doubles the primitive cell. A point with * is interpolated, which is least sure for the lowest branches, and can make a real mode imaginary. At ζ = 0 the longitudinal modes have their shift for that direction. On a superlattice under 10 Å across, a low mode with * can be off by half or more, as one was in our test of HfVGe. The moments make some equivalent directions unlike. Each line is only one of those, and its indices don't say which.", "Wavevectors q are in the reciprocal axes of the conventional cell. After ≡ comes the shortest equivalent one.", "The values leave out spin–orbit coupling.", "The remaining notes are on the crystal's structure and ground state.", "Without a U, the gap in r²SCAN+rVV10 of a compound with moments on an open d shell can be several times too narrow.", "r²SCAN+rVV10 can choose the wrong magnetic order, or give one to a crystal that really has none."], "structure": {"cell": {"a": 4.048, "b": 17.795, "c": 12.902}, "sites": [["Sr", "4a", 0, 0.1047, 0], ["Sr", "4a", 0, 0.1262, 0.364], ["Mn", "4a", 0, 0.4401, 0.2342], ["Hf", "4a", 0, 0.211, 0.6542], ["Se", "4a", 0, 0.0618, 0.6225], ["Se", "4a", 0, 0.2808, 0.0139], ["Se", "4a", 0, 0.3016, 0.297], ["Se", "4a", 0, 0.3574, 0.6757], ["Se", "4a", 0, 0.5015, 0.4028]], "relaxed_in": "r²SCAN+rVV10", "starting_structure": "a calculated one from the Alexandria database"}, "values": {"has_imaginary_modes": false, "highest_frequency_cm-1": 281, "optical_frequencies_at_gamma_cm-1": [32, 36, 49, 51, 54, 60, 61, 62, 69, 69, 70, 75, 82, 82, 87, 88, 92, 104, 104, 105, 109, 121, 128, 129, 130, 134, 135, 140, 141, 145, 149, 152, 152, 155, 155, 160, 165, 166, 170, 172, 173, 184, 190, 193, 194, 196, 204, 239, 239, 269, 280], "highest_longitudinal_frequency_at_gamma_cm-1": 281, "frequencies_at_zone_boundary_cm-1": {"q = (0, 0, 1/2)": [24, 24, 26, 26, 39, 39, 52, 52, 55, 55, 67, 67, 70, 70, 81, 81, 89, 89, 91, 91, 100, 100, 108, 108, 127, 127, 129, 129, 136, 136, 140, 140, 148, 148, 153, 153, 158, 158, 165, 165, 169, 169, 174, 174, 189, 189, 193, 193, 203, 203, 239, 239, 279, 279], "q = (1, 0, 0) ≡ (0, 1, 0)": [29, 31, 32, 38, 38, 42, 44, 54, 55, 61, 65, 65, 67, 70, 73, 79, 82, 91, 95, 98, 98, 101, 105, 107, 120, 122, 129, 132, 133, 137, 141, 142, 147, 147, 149, 151, 152, 155, 159, 164, 172, 172, 176, 181, 190, 190, 196, 202, 213, 222, 239, 239, 269, 281], "q = (1, 0, 1/2) ≡ (0, 1, 1/2)": [33, 33, 35, 35, 37, 37, 51, 51, 52, 52, 66, 66, 70, 70, 82, 82, 89, 89, 93, 93, 96, 96, 104, 104, 126, 126, 127, 127, 134, 134, 139, 139, 147, 147, 152, 152, 153, 153, 162, 162, 173, 173, 179, 179, 192, 192, 200, 200, 214, 214, 239, 239, 276, 276], "q = (1/2, 1/2, 0)": [48, 50, 55, 57, 62, 65, 68, 71, 75, 77, 79, 84, 85, 88, 89, 89, 97, 99, 101, 106, 111, 115, 118, 119, 129, 130, 133, 136, 137, 139, 141, 145, 148, 149, 153, 156, 163, 165, 169, 170, 171, 172, 173, 180, 181, 186, 190, 191, 196, 200, 230, 233, 268, 271], "q = (1/2, 1/2, 1/2)": [49, 49, 57, 57, 66, 66, 69, 69, 75, 75, 81, 81, 85, 85, 91, 91, 96, 96, 103, 103, 114, 114, 120, 120, 130, 130, 135, 135, 136, 136, 144, 144, 148, 148, 155, 155, 164, 164, 169, 169, 172, 172, 176, 176, 184, 184, 191, 191, 198, 198, 231, 231, 270, 270]}, "dispersion_cm-1": {"(ζ, 0, 0)": {"ζ = 0": [0, 0, 0, 32, 36, 51, 54, 54, 60, 61, 62, 69, 69, 74, 75, 82, 82, 87, 88, 104, 104, 104, 109, 119, 127, 129, 130, 130, 134, 135, 140, 143, 145, 149, 152, 152, 155, 160, 165, 166, 170, 172, 173, 184, 190, 191, 193, 194, 196, 204, 239, 247, 269, 280], "ζ = 1/2*": [48, 50, 55, 57, 63, 66, 67, 71, 74, 75, 81, 85, 85, 87, 89, 92, 96, 97, 102, 106, 112, 113, 118, 119, 130, 132, 134, 135, 137, 139, 143, 144, 146, 150, 155, 157, 162, 165, 169, 170, 170, 172, 173, 179, 181, 186, 191, 191, 196, 200, 230, 233, 268, 271], "ζ = 1": [29, 31, 32, 38, 38, 42, 44, 54, 55, 61, 65, 65, 67, 70, 73, 79, 82, 91, 95, 98, 98, 101, 105, 107, 120, 122, 129, 132, 133, 137, 141, 142, 147, 147, 149, 151, 152, 155, 159, 164, 172, 172, 176, 181, 190, 190, 196, 202, 213, 222, 239, 239, 269, 281]}, "(0, ζ, 0)": {"ζ = 0": [0, 0, 0, 32, 36, 49, 51, 54, 60, 61, 62, 69, 69, 70, 77, 82, 82, 88, 88, 92, 104, 104, 105, 109, 121, 127, 129, 131, 134, 135, 140, 141, 145, 149, 152, 153, 155, 157, 164, 166, 170, 170, 173, 184, 188, 193, 194, 196, 200, 225, 239, 239, 269, 281], "ζ = 1/2*": [17, 19, 30, 35, 37, 43, 48, 51, 58, 60, 61, 67, 69, 72, 76, 80, 86, 88, 89, 97, 100, 100, 107, 107, 121, 127, 130, 131, 131, 139, 140, 141, 146, 148, 151, 151, 155, 155, 161, 165, 168, 172, 177, 180, 189, 191, 196, 202, 206, 224, 239, 239, 269, 281], "ζ = 1": [29, 31, 32, 38, 38, 42, 44, 54, 55, 61, 65, 65, 67, 70, 73, 79, 82, 91, 95, 98, 98, 101, 105, 107, 120, 122, 129, 132, 133, 137, 141, 142, 147, 147, 149, 151, 152, 155, 159, 164, 172, 172, 176, 181, 190, 190, 196, 202, 213, 222, 239, 239, 269, 281]}, "(0, 0, ζ)": {"ζ = 0": [0, 0, 0, 36, 38, 49, 51, 54, 60, 62, 62, 69, 70, 75, 75, 82, 82, 87, 89, 92, 104, 104, 105, 111, 121, 128, 129, 130, 135, 137, 140, 141, 149, 152, 152, 155, 155, 157, 160, 165, 168, 172, 172, 180, 185, 190, 193, 194, 201, 204, 239, 239, 277, 280], "ζ = 1/4*": [13, 14, 20, 34, 34, 49, 50, 53, 56, 59, 64, 70, 70, 70, 77, 85, 85, 86, 89, 93, 102, 103, 105, 110, 123, 129, 129, 130, 135, 137, 139, 141, 149, 149, 152, 154, 157, 158, 162, 167, 167, 171, 172, 178, 186, 190, 193, 194, 202, 204, 239, 239, 277, 280], "ζ = 1/2": [24, 24, 26, 26, 39, 39, 52, 52, 55, 55, 67, 67, 70, 70, 81, 81, 89, 89, 91, 91, 100, 100, 108, 108, 127, 127, 129, 129, 136, 136, 140, 140, 148, 148, 153, 153, 158, 158, 165, 165, 169, 169, 174, 174, 189, 189, 193, 193, 203, 203, 239, 239, 279, 279]}}, "density_of_states": {"bin_width_cm-1": 20, "percent_of_modes": [0, 3, 8, 12, 12, 8, 13, 12, 13, 10, 2, 2, 1, 4, 0]}, "mean_frequency_cm-1": 131, "mean_frequency_by_element_cm-1": {"Sr": 107, "Mn": 167, "Hf": 99, "Se": 139}, "debye_temperature_of_the_mean_frequency_K": 251, "widest_gap_cm-1": 21, "branch_groups": [{"branches": 52, "range_cm-1": [0, 247], "kinetic_energy_percent": {"Se": 56, "Sr": 23, "Hf": 12}}, {"branches": 2, "range_cm-1": [268, 281], "kinetic_energy_percent": {"Mn": 66, "Se": 33}}], "zero_point_energy_meV_per_atom": 24.3, "vibrational_free_energy_meV_per_atom": {"50 K": 23, "100 K": 18, "200 K": -7, "298 K": -43, "600 K": -197, "1000 K": -462}, "vibrational_entropy_J_per_K_mol_atoms": {"50 K": 5.8, "100 K": 15.9, "200 K": 30.5, "298 K": 39.8, "600 K": 56.9, "1000 K": 69.6}, "isochoric_heat_capacity_J_per_K_mol_atoms": {"50 K": 10.2, "100 K": 18.4, "200 K": 22.9, "298 K": 24.0, "600 K": 24.7, "1000 K": 24.9}, "isochoric_specific_heat_at_298_K_J_per_g_K": 0.269, "mean_on_site_force_constant_N_per_m": {"Sr": 69, "Mn": 114, "Hf": 131, "Se": 102}, "rms_displacement_along_one_axis_at_298_K_Å": {"Sr": 0.121, "Mn": 0.126, "Hf": 0.103, "Se": 0.105}, "rms_displacement_along_one_axis_at_0_K_Å": {"Sr": 0.047, "Mn": 0.052, "Hf": 0.036, "Se": 0.044}, "rms_displacement_by_axis_at_298_K_Å": {"Sr": {"a": 0.097, "b": 0.122, "c": 0.141}, "Mn": {"a": 0.119, "b": 0.138, "c": 0.12}, "Hf": {"a": 0.096, "b": 0.1, "c": 0.111}, "Se": {"a": 0.099, "b": 0.104, "c": 0.111}}}, "ground_state": {"method": "r²SCAN+rVV10", "program": "dft", "energy_above_hull_meV_per_atom": 29, "magnetic_order": "antiferromagnetic"}, "notes_on_the_results": {"notes": ["The zone's boundary is listed only where a wave doubles the cell. The softest mode there has 46% of its kinetic energy on Se, 26% on Hf and 23% on Sr, and moves the atoms mostly along b.", "The forces are those of its calculated antiferromagnetic order at 0 K."]}, "run_times": {"this_property": ["r²SCAN+rVV10 single point, 244 runs (spin-polarised): from 1.8 min (36 atoms, 64 k-points) to 22 min (72 atoms, 32 k-points) on 16 vCPUs, summing to 32 h.", "PBEsol+U single point, 3 runs (36 atoms, spin-polarised): from 42 s (12 k-points) to 92 s (48 k-points) on 16 vCPUs (Intel Xeon), summing to 3.7 min.", "PBEsol+U relaxation (36 atoms, 24 k-points, spin-polarised, 7 steps): 1.9 min on 16 vCPUs (Intel Xeon).", "PBEsol+U single point with band energies, 2 runs (36 atoms, 48 k-points, spin-polarised): 3.2 min (bands at 25 k-points) and 5.0 min (bands at 79 k-points) on 16 vCPUs (Intel Xeon).", "PBEsol+U DFPT permittivity and Born charges with their ground state (36 atoms, 48 k-points, further k-points of its own for the field's response, spin-polarised): 8.8 min on 16 vCPUs (Intel Xeon).", "phonopy, phonon spectrum and thermal properties from given force constants (18 atoms): 5 s on 4 vCPUs (AMD EPYC).", "phonopy, phonon density of states from given force constants (18 atoms): 3 s on 4 vCPUs (AMD EPYC).", "phonopy, phonon dispersion from given force constants (18 atoms): 2 s on 4 vCPUs (AMD EPYC).", "Together these used 510 vCPU-hours."]}}